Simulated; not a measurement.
{"material": "amorphous SiO₂/largely crystalline HfO₂ with an oxide layer of Ac, at 3.6×10¹⁴ cations/cm²", "family": "thinner and thicker dipole layers between amorphous silica and largely crystalline hafnia", "design": {"dopant": "Ac", "codopant": null, "share": 50, "cations": 4}, "added_cations_1e14_per_cm2": {"Ac": 3.63}, "method": "Learned potentials made this structure. NEP89 quenched the two films, and PET-MAD relaxed them, and then, with every mass set to 25 u, melted the middle of the stack at 5000 K, held it at 3200 K for 4.5 ps, cooled it to 1400 K in 9 ps and then to 100 K, and relaxed it. r²SCAN at 500 eV (PAW, Γ point, dipole correction) then relaxed it for up to 12 steps, towards 0.12 eV/Å. Atoms tagged 0 stayed where the potentials put them, and those tagged 2 moved as one body. The undoped stacks' and crystalline oxides' values were calculated beforehand in the DFT code, with the same PAW files. A threshold shift is the vacuum step of a blank, which is the same stack with a layer of HfO₂, less this stack's. The blank's layer has as many cations as this one. What HSE06 adds to the blank is taken from a blank with eight. No cell was tested for whether bonds still join the silica to the hafnia.", "check_against_measurements": "At this dose the method failed its check. With La, Al and Y, mean shifts from the blank were 0.165 V off, where predicting no shift gives 0.166, though the three came out in the measured order. From the stack with no layer, which wasn't the check's zero, they were 0.05 V off. The measured values were interpolated or scaled from other doses, and the other elements and quantities are unchecked at this one. No measured shift was compared for Ac.", "limits": "There is no silicon channel, gate metal or fixed charge, and the layer was put at the interface by hand. The potentials have no explicit long-range electrostatics. PET-MAD's energies favour large dipoles more than r²SCAN's do, so it probably exaggerates differences between layers. The slab's free faces can set its gap. The melt's height is fixed by an assumed volume for each oxide, which the added thickness mostly repeats.", "note": "This is one small glass. Its step scatters from glass to glass by 0.6 to 1.2 V, depending on the layer, so only the mean of many is a prediction. A state's shares are as the DFT code divides it among the atoms, and another division would give other shares.", "zero_of_the_shifts": "The blank only adds HfO₂ to HfO₂, which should shift nothing, yet its vacuum step lies 0.21 ± 0.05 V from that of the stack with no layer, for an unknown cause. So the zero of these shifts is unsure by about that much, and those from the blank were mostly more negative than the measured ones.", "threshold_shift_of_all_cells_V": {"mean": -0.321, "standard_error": 0.074, "cells": 128, "mean_from_the_stack_with_no_layer": -0.108}, "r2SCAN": {"vacuum_step_hafnia_less_silica_eV": -0.233, "slab_gap_eV": 3.788, "highest_filled_state_shares": {"O": 0.95, "Si": 0.0, "Hf": 0.04, "Ac": 0.0}, "lowest_empty_state_shares": {"O": 0.44, "Si": 0.0, "Hf": 0.55, "Ac": 0.01}, "threshold_shift_V": -1.018, "largest_force_left_eV_per_angstrom": 0.099, "dopants": {"Ac": {"effective_coordination_number": 5.6, "oxygen_bond_angstrom": 2.55, "share_of_its_oxygens_on_Si": 0.15, "share_of_its_oxygens_on_Hf": 0.95}}, "Si_O_Si_bridges": 43, "oxygens_on_one_Si": 10, "O_O_bonds": 0}, "structure_from_the_learned_potentials": {"cell_angstrom": [10.5, 10.5, 28.0], "elements": "O O Si O O O O O O Si Si Si Si O O Si O Si O O O Si Si O O Si O O Si O O O O Si O Si Si O O Si O O O O O O O O Si O O O Si O O O O Si Si Si Si O Si Si O O O O O Si O O Hf O O Hf O Hf Hf O O O Hf Hf O O Hf O Hf O Hf O O O Hf O Hf O O O O O Hf O O O O O O O O O O O O O O O O Hf O O Hf Hf O O O Hf O O Hf Hf O O O Hf O O Hf Hf O Hf Hf Hf O O O Ac Ac O O Ac O Ac", "tags": "1100100101001000111011101110101010011110011010010110010101100001001110102121212121212111222222121111122122221112111121111112112222112222122121221111111111", "positions_angstrom": [[1.772, 1.646, 14.934], [4.451, 9.042, 9.674], [0.344, 5.976, 6.116], [9.718, 9.804, 5.304], [6.713, 2.637, 9.968], [4.152, 6.838, 7.802], [7.251, 0.693, 5.188], [9.233, 3.706, 12.048], [0.529, 8.757, 7.423], [10.466, 8.476, 14.079], [0.458, 9.596, 8.795], [3.5, 6.407, 6.375], [6.68, 5.83, 10.31], [6.832, 5.11, 6.666], [0.654, 3.058, 7.847], [5.507, 4.121, 6.534], [8.059, 1.266, 11.749], [0.001, 7.808, 11.291], [7.704, 5.643, 9.041], [6.113, 8.684, 7.808], [3.115, 0.464, 11.18], [7.832, 1.491, 10.133], [8.92, 5.315, 12.208], [4.323, 5.068, 5.918], [1.559, 7.592, 11.688], [3.16, 9.486, 10.56], [5.389, 4.857, 10.256], [5.189, 3.599, 8.042], [0.338, 2.079, 9.117], [5.562, 2.706, 5.662], [7.372, 5.434, 11.725], [8.28, 10.356, 7.392], [3.42, 8.045, 15.286], [6.818, 10.139, 8.075], [4.544, 0.043, 5.272], [2.831, 2.056, 11.03], [5.316, 3.382, 9.6], [9.426, 7.847, 15.154], [10.084, 8.745, 9.953], [5.759, 1.071, 5.825], [3.595, 9.379, 7.422], [6.091, 7.323, 10.554], [7.198, 0.1, 9.593], [9.48, 6.137, 7.045], [4.023, 2.59, 10.085], [8.721, 3.647, 7.396], [3.735, 7.748, 5.413], [1.906, 9.328, 9.593], [0.486, 8.895, 5.788], [1.378, 2.321, 10.317], [9.798, 6.308, 11.255], [1.92, 6.02, 6.593], [4.563, 8.34, 8.226], [9.998, 1.236, 16.108], [1.916, 9.595, 5.344], [9.28, 2.003, 9.603], [0.292, 7.362, 5.219], [5.476, 8.138, 11.844], [0.277, 1.043, 14.719], [8.717, 0.44, 5.92], [3.476, 9.358, 5.794], [0.119, 4.393, 5.637], [10.071, 3.192, 6.631], [8.717, 2.392, 12.828], [9.642, 1.796, 5.918], [0.574, 0.648, 8.419], [6.406, 9.404, 12.145], [3.81, 8.6, 11.854], [7.032, 3.547, 17.895], [8.234, 5.179, 7.533], [9.832, 8.576, 12.592], [5.866, 0.78, 7.422], [6.506, 6.034, 21.285], [4.846, 0.169, 14.07], [4.757, 7.147, 20.994], [8.342, 5.044, 18.406], [6.505, 4.661, 22.757], [5.83, 7.12, 17.777], [1.259, 3.37, 22.385], [3.248, 0.779, 19.219], [3.008, 4.661, 22.756], [6.331, 0.88, 19.137], [8.258, 8.62, 22.381], [2.914, 7.254, 13.331], [1.26, 9.876, 20.798], [9.115, 9.314, 17.71], [10.446, 8.909, 19.073], [10.303, 0.452, 19.152], [3.006, 6.034, 21.283], [3.007, 9.911, 22.757], [10.007, 0.787, 21.281], [10.007, 4.664, 22.758], [3.007, 2.22, 22.812], [6.507, 7.47, 22.81], [1.024, 4.667, 18.635], [1.259, 4.625, 20.801], [10.302, 5.657, 15.281], [2.279, 3.27, 17.985], [5.19, 7.139, 13.092], [4.497, 5.876, 16.953], [6.398, 5.797, 19.168], [8.255, 4.625, 20.802], [8.258, 3.37, 22.385], [7.864, 6.91, 17.505], [10.007, 2.222, 22.809], [3.006, 7.47, 22.808], [4.757, 1.899, 20.995], [10.007, 7.473, 22.809], [4.321, 3.526, 15.376], [7.427, 2.39, 13.813], [9.845, 3.528, 18.672], [8.256, 9.875, 20.797], [7.225, 9.991, 15.015], [0.517, 9.924, 14.508], [0.895, 4.249, 14.571], [1.46, 8.671, 17.911], [8.257, 7.15, 20.994], [2.752, 5.909, 19.051], [6.258, 9.239, 17.401], [4.957, 9.362, 15.556], [4.197, 8.18, 18.394], [4.032, 0.065, 16.829], [6.629, 0.415, 13.414], [6.507, 0.784, 21.284], [2.91, 2.762, 12.447], [3.324, 5.399, 13.666], [10.006, 9.913, 22.751], [1.258, 8.62, 22.381], [4.757, 9.872, 20.8], [1.259, 1.902, 20.994], [7.975, 8.53, 16.312], [2.672, 3.44, 14.279], [4.758, 4.623, 20.799], [6.508, 2.22, 22.811], [6.508, 9.911, 22.756], [4.758, 8.618, 22.383], [8.893, 5.628, 13.769], [8.257, 1.901, 20.993], [3.007, 0.784, 21.285], [2.731, 7.107, 17.369], [1.257, 7.15, 20.992], [4.824, 10.158, 18.694], [10.006, 6.036, 21.285], [4.758, 3.369, 22.383], [10.053, 6.218, 19.169], [6.17, 7.502, 15.669], [1.216, 5.87, 16.892], [4.686, 3.753, 18.398], [1.759, 1.008, 17.435], [9.997, 1.628, 13.435], [9.06, 4.863, 16.521], [8.418, 1.565, 17.935], [1.068, 7.28, 14.256], [5.756, 5.254, 14.565]]}, "structure_after_r2SCAN": {"cell_angstrom": [10.5, 10.5, 28.0], "elements": "O O Si O O O O O O Si Si Si Si O O Si O Si O O O Si Si O O Si O O Si O O O O Si O Si Si O O Si O O O O O O O O Si O O O Si O O O O Si Si Si Si O Si Si O O O O O Si O O Hf O O Hf O Hf Hf O O O Hf Hf O O Hf O Hf O Hf O O O Hf O Hf O O O O O Hf O O O O O O O O O O O O O O O O Hf O O Hf Hf O O O Hf O O Hf Hf O O O Hf O O Hf Hf O Hf Hf Hf O O O Ac Ac O O Ac O Ac", "tags": "1100100101001000111011101110101010011110011010010110010101100001001110102121212121212111222222121111122122221112111121111112112222112222122121221111111111", "positions_angstrom": [[1.694, 1.79, 14.93], [4.416, 9.06, 9.659], [0.344, 5.976, 6.116], [9.718, 9.804, 5.304], [6.708, 2.665, 9.956], [4.152, 6.838, 7.802], [7.251, 0.693, 5.188], [9.226, 3.801, 11.988], [0.529, 8.757, 7.423], [10.372, 8.622, 14.071], [0.458, 9.596, 8.795], [3.5, 6.407, 6.375], [6.668, 5.891, 10.295], [6.832, 5.11, 6.666], [0.654, 3.058, 7.847], [5.507, 4.121, 6.534], [8.064, 1.325, 11.722], [-0.032, 7.919, 11.303], [7.69, 5.688, 9.014], [6.113, 8.684, 7.808], [3.044, 0.486, 11.16], [7.826, 1.516, 10.116], [8.941, 5.412, 12.167], [4.323, 5.068, 5.918], [1.538, 7.814, 11.695], [3.12, 9.492, 10.564], [5.392, 4.896, 10.236], [5.189, 3.599, 8.042], [0.334, 2.078, 9.116], [5.562, 2.706, 5.662], [7.401, 5.526, 11.679], [8.28, 10.356, 7.392], [3.337, 8.293, 15.26], [6.818, 10.139, 8.075], [4.544, 0.043, 5.272], [2.804, 2.092, 11.05], [5.306, 3.41, 9.61], [9.315, 8.052, 15.16], [10.049, 8.825, 9.946], [5.759, 1.071, 5.825], [3.595, 9.379, 7.422], [6.066, 7.377, 10.564], [7.189, 0.119, 9.584], [9.48, 6.137, 7.045], [4.023, 2.615, 10.119], [8.721, 3.647, 7.396], [3.735, 7.748, 5.413], [1.912, 9.32, 9.54], [0.486, 8.895, 5.788], [1.361, 2.356, 10.31], [9.842, 6.392, 11.217], [1.92, 6.02, 6.593], [4.563, 8.34, 8.226], [9.884, 1.384, 16.074], [1.916, 9.595, 5.344], [9.266, 2.017, 9.56], [0.292, 7.362, 5.219], [5.476, 8.194, 11.88], [0.204, 1.18, 14.708], [8.717, 0.44, 5.92], [3.476, 9.358, 5.794], [0.119, 4.393, 5.637], [10.071, 3.192, 6.631], [8.682, 2.502, 12.778], [9.642, 1.796, 5.918], [0.574, 0.648, 8.419], [6.379, 9.483, 12.16], [3.818, 8.663, 11.858], [6.888, 3.895, 17.838], [8.234, 5.179, 7.533], [9.741, 8.667, 12.575], [5.866, 0.78, 7.422], [6.345, 6.396, 21.317], [4.768, 0.364, 14.008], [4.596, 7.509, 21.026], [8.195, 5.346, 18.414], [6.343, 5.023, 22.789], [5.694, 7.426, 17.825], [1.097, 3.732, 22.417], [3.141, 1.144, 19.243], [2.846, 5.023, 22.788], [6.149, 1.26, 19.161], [8.096, 8.982, 22.413], [2.872, 7.416, 13.38], [1.098, 10.237, 20.83], [9.01, 9.528, 17.758], [10.344, 9.205, 19.123], [10.142, 0.762, 19.174], [2.844, 6.396, 21.315], [2.845, 10.273, 22.789], [9.846, 1.149, 21.313], [9.846, 5.025, 22.79], [2.846, 2.582, 22.844], [6.346, 7.832, 22.842], [0.874, 5.007, 18.682], [1.097, 4.987, 20.833], [10.245, 5.841, 15.301], [2.13, 3.629, 18.057], [5.164, 7.209, 13.122], [4.37, 6.158, 17.017], [6.265, 6.124, 19.221], [8.094, 4.987, 20.834], [8.096, 3.732, 22.417], [7.709, 7.163, 17.492], [9.846, 2.584, 22.841], [2.845, 7.832, 22.84], [4.596, 2.26, 21.027], [9.846, 7.835, 22.841], [4.167, 3.681, 15.441], [7.357, 2.534, 13.712], [9.693, 3.877, 18.695], [8.094, 10.237, 20.829], [7.105, 10.207, 15.022], [0.437, 10.073, 14.45], [0.833, 4.378, 14.692], [1.349, 8.995, 17.957], [8.095, 7.511, 21.026], [2.584, 6.279, 19.106], [6.185, 9.543, 17.466], [4.856, 9.636, 15.573], [4.066, 8.504, 18.39], [3.941, 0.357, 16.833], [6.56, 0.558, 13.381], [6.345, 1.146, 21.316], [2.85, 2.832, 12.449], [3.219, 5.553, 13.707], [9.845, 10.275, 22.783], [1.097, 8.982, 22.413], [4.595, 10.234, 20.832], [1.097, 2.264, 21.026], [7.882, 8.781, 16.347], [2.588, 3.586, 14.278], [4.597, 4.985, 20.831], [6.346, 2.582, 22.843], [6.346, 10.273, 22.788], [4.596, 8.98, 22.415], [8.948, 5.772, 13.71], [8.095, 2.263, 21.025], [2.845, 1.146, 21.317], [2.601, 7.406, 17.41], [1.095, 7.512, 21.024], [4.687, 10.482, 18.706], [9.845, 6.397, 21.317], [4.597, 3.731, 22.415], [9.903, 6.594, 19.205], [6.026, 7.8, 15.728], [1.079, 6.188, 16.929], [4.555, 3.996, 18.529], [1.606, 1.359, 17.475], [9.957, 1.769, 13.408], [8.934, 5.16, 16.516], [8.259, 1.833, 17.948], [0.99, 7.44, 14.244], [5.652, 5.435, 14.766]]}, "run_times": ["melt and quench of 2 cells with the learned potential PET-MAD, 64 runs (154 atoms): 1,925 to 4,629 s each on 4 vCPUs (AMD EPYC, Intel Xeon).", "r²SCAN relaxation, 128 runs (154 atoms): 229 to 1,231 s each on 16 vCPUs (AMD EPYC, Intel Xeon).", "HSE06 single point, 4 runs (154 atoms): 626 to 1,275 s each on 16 vCPUs (AMD EPYC)."]}